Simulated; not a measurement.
{"series": "Core levels after adsorption of ethyl compounds, EtX, on fluorinated monoclinic HfO₂(001), with 7.6 bridging F per nm²", "what_changes": "the head group X", "about": "These values are gathered from the members' own records, and the series may have further members that aren't given here. A pair of members is compared in the methods that have both. The methods disagree on it if two put it in opposite orders, each by more than any stated margin, and it's otherwise too close to tell if one is within that margin. Signs are counted likewise. A percentage is null where the mean size is within the margin. Agreement between methods doesn't show that they're right.", "quantities": [{"quantity": "shift of the named atom's line from the free molecule's, in eV", "methods_and_checks": ["Plane-wave PAW DFT in VASP 6.6.1, as the difference of total energies with and without a core hole, corrected on a surface for the hole's periodic images. Each functional takes the same structure, which r²SCAN+rVV10 in our DFT code relaxed, mostly from a learned potential's proposal. Each element's binding energies are tied to one measured line, so the functionals' agreement on their size shows little, and it's their changes between members that test them. The runs have a frozen core, and on our test molecules r²SCAN's 2p shifts of Al, Si, P and S were on average 6 to 7% larger than all-electron PySCF's, by up to 0.6 eV, and some metals' were off by as large a share or more. A small shift whose initial- and final-state parts nearly cancel can be off by a larger one. A member with unlike atoms of an element gives the sort that its note names. Unless the quantity names an element, that atom can be of another element from one member to the next, as the one that binds comes first. Outside metals each face has its own zero, its vacuum level, so a change of binding energy between faces includes that of their potentials, and spectra wouldn't show it as it stands. Members can differ in their site and coverage, and their own records have the known errors."], "members": [{"member": "EtOH", "note": "1s of O in EtOH, bonded to H and C, and to Hf of the surface; counted from free EtOH's O bonded to H and C; its sort is unchecked against measurements", "r²SCAN": 0.36, "HSE06": 0.41, "PBEsol": 0.28}, {"member": "EtSH", "note": "2p3/2 of S in EtSH, bonded to H and C, and to Hf of the surface; counted from free EtSH's S bonded to H and C; its sort is unchecked against measurements", "r²SCAN": -0.03, "HSE06": 0.03, "PBEsol": -0.1}], "agreement": {"margin": 0.1, "all methods": {"on_each_member's_sign": {"agree": 1, "disagree": 0, "too_close_to_tell": 1}, "on_each_pair's_order": {"agree": 1, "disagree": 0}}, "HSE06 against r²SCAN": {"on_each_member's_sign": {"agree": 1, "disagree": 0, "too_close_to_tell": 1}, "on_each_pair's_order": {"agree": 1, "disagree": 0}, "mean_difference": 0.055, "mean_absolute_difference_as_percent_of_the_mean_size": 28.2, "mean_absolute_difference_in_changes_between_members_as_percent_of_their_mean_size": 2.6}, "PBEsol against r²SCAN": {"on_each_member's_sign": {"agree": 1, "disagree": 0, "too_close_to_tell": 1}, "on_each_pair's_order": {"agree": 1, "disagree": 0}, "mean_difference": -0.075, "mean_absolute_difference_as_percent_of_the_mean_size": 38.5, "mean_absolute_difference_in_changes_between_members_as_percent_of_their_mean_size": 2.6}}}, {"quantity": "C 1s binding energy from the clean face's vacuum level, in eV", "methods_and_checks": ["Plane-wave PAW DFT in VASP 6.6.1, as the difference of total energies with and without a core hole, corrected on a surface for the hole's periodic images. Each functional takes the same structure, which r²SCAN+rVV10 in our DFT code relaxed, mostly from a learned potential's proposal. Each element's binding energies are tied to one measured line, so the functionals' agreement on their size shows little, and it's their changes between members that test them. The runs have a frozen core, and on our test molecules r²SCAN's 2p shifts of Al, Si, P and S were on average 6 to 7% larger than all-electron PySCF's, by up to 0.6 eV, and some metals' were off by as large a share or more. A small shift whose initial- and final-state parts nearly cancel can be off by a larger one. A member with unlike atoms of an element gives the sort that its note names. Unless the quantity names an element, that atom can be of another element from one member to the next, as the one that binds comes first. Outside metals each face has its own zero, its vacuum level, so a change of binding energy between faces includes that of their potentials, and spectra wouldn't show it as it stands. Members can differ in their site and coverage, and their own records have the known errors."], "members": [{"member": "EtOH", "note": "1s of C in EtOH, bonded to 2 H, O and C; its sort is unchecked against measurements", "r²SCAN": 292.39, "HSE06": 292.47, "PBEsol": 292.31}, {"member": "EtSH", "note": "1s of C in EtSH, bonded to 2 H, C and S; its sort is unchecked against measurements", "r²SCAN": 291.21, "HSE06": 291.27, "PBEsol": 291.17}], "agreement": {"margin": 0.1, "all methods": {"on_each_member's_sign": {"agree": 2, "disagree": 0}, "on_each_pair's_order": {"agree": 1, "disagree": 0}}, "HSE06 against r²SCAN": {"on_each_member's_sign": {"agree": 2, "disagree": 0}, "on_each_pair's_order": {"agree": 1, "disagree": 0}, "mean_difference": 0.07, "mean_absolute_difference_as_percent_of_the_mean_size": 0.0, "mean_absolute_difference_in_changes_between_members_as_percent_of_their_mean_size": 1.7}, "PBEsol against r²SCAN": {"on_each_member's_sign": {"agree": 2, "disagree": 0}, "on_each_pair's_order": {"agree": 1, "disagree": 0}, "mean_difference": -0.06, "mean_absolute_difference_as_percent_of_the_mean_size": 0.0, "mean_absolute_difference_in_changes_between_members_as_percent_of_their_mean_size": 3.4}}}, {"quantity": "shift from the substrate's own line, of a surface atom that the species has changed, in eV", "methods_and_checks": ["Plane-wave PAW DFT in VASP 6.6.1, as the difference of total energies with and without a core hole, corrected on a surface for the hole's periodic images. Each functional takes the same structure, which r²SCAN+rVV10 in our DFT code relaxed, mostly from a learned potential's proposal. Each element's binding energies are tied to one measured line, so the functionals' agreement on their size shows little, and it's their changes between members that test them. The runs have a frozen core, and on our test molecules r²SCAN's 2p shifts of Al, Si, P and S were on average 6 to 7% larger than all-electron PySCF's, by up to 0.6 eV, and some metals' were off by as large a share or more. A small shift whose initial- and final-state parts nearly cancel can be off by a larger one. A member with unlike atoms of an element gives the sort that its note names. Unless the quantity names an element, that atom can be of another element from one member to the next, as the one that binds comes first. Outside metals each face has its own zero, its vacuum level, so a change of binding energy between faces includes that of their potentials, and spectra wouldn't show it as it stands. Members can differ in their site and coverage, and their own records have the known errors."], "members": [{"member": "EtOH", "note": "4f7/2 of surface Hf bonded to 4 O and 2 F, and to O of the species; its sort is unchecked against measurements", "r²SCAN": 0.12, "HSE06": 0.14, "PBEsol": 0.12}, {"member": "EtSH", "note": "4f7/2 of surface Hf bonded to 4 O and 2 F, and to S of the species; its sort is unchecked against measurements", "r²SCAN": -0.03, "HSE06": -0.02, "PBEsol": -0.02}], "agreement": {"margin": 0.1, "all methods": {"on_each_member's_sign": {"agree": 1, "disagree": 0, "too_close_to_tell": 1}, "on_each_pair's_order": {"agree": 1, "disagree": 0}}, "HSE06 against r²SCAN": {"on_each_member's_sign": {"agree": 1, "disagree": 0, "too_close_to_tell": 1}, "on_each_pair's_order": {"agree": 1, "disagree": 0}, "mean_difference": 0.015, "mean_absolute_difference_as_percent_of_the_mean_size": null, "mean_absolute_difference_in_changes_between_members_as_percent_of_their_mean_size": 6.7}, "PBEsol against r²SCAN": {"on_each_member's_sign": {"agree": 1, "disagree": 0, "too_close_to_tell": 1}, "on_each_pair's_order": {"agree": 1, "disagree": 0}, "mean_difference": 0.005, "mean_absolute_difference_as_percent_of_the_mean_size": null, "mean_absolute_difference_in_changes_between_members_as_percent_of_their_mean_size": 6.7}}}]}